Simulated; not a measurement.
{"formula": "Sb4Se3SI4", "space_group": "Pm", "property": "orbital make-up of the electronic states", "method": {"name": "r²SCAN+rVV10, with Löwdin's projections of the states", "program": "our DFT code", "known_error": "In our tests on 61 crystals, our DFT code and VASP agreed within 0.05 eV on a centre and 1 point on a share nine times in ten, but another choice of orbitals often changes a share by 10 to 60% of itself, and typically moves a centre by 0.1 eV, or by 0.3 for an early metal's d and 0.7 for a metal's p."}, "notes": ["Our DFT code projects the states on free atoms' orbitals, made orthogonal by Löwdin's method, and our own script averages over energy, so counts and shares are approximate.", "A shell's centre is the mean energy of the middle 80% of its filled states, over all its element's atoms, and its marks are the means around their 10% and 90% points. Its count includes its share of the bonds, so a formally empty shell has one too.", "Energies are from the valence-band top, and states are counted down to −17 eV. A shell may have gaps between its marks, so its centre is a mean and needn't be a level. Weight in a distant band can pull a mark far out, and the centre too.", "The shares of the highest filled and the lowest empty state are means over any states that are degenerate with them. Those within 0.3 eV can differ, since a flatter band nearby can outweigh that state.", "The rest of the states lies in shells that aren't named, such as most elements' outer s, or in no orbital, as between the atoms.", "These states are calculated without spin–orbit coupling, which would split I 5p, Sb 5p and Se 4p.", "The remaining notes are on the crystal's structure and ground state.", "The gap in r²SCAN+rVV10 is typically 20 to 30% too narrow, by our tests.", "With spin–orbit coupling a gap in r²SCAN+rVV10 is usually too narrow, so it needn't be nearer the real one than the gap without."], "values": {"filled_shells": {"Sb 5s": {"electrons_per_atom": 1.9, "centre_eV": -8.05, "lower_mark_eV": -12.2, "upper_mark_eV": -1.3}, "Sb 5p": {"electrons_per_atom": 2.5, "centre_eV": null, "lower_mark_eV": null, "upper_mark_eV": -1.3}, "Se 4p": {"electrons_per_atom": 4.4, "centre_eV": -2.41, "lower_mark_eV": null, "upper_mark_eV": -0.5}, "S 3p": {"electrons_per_atom": 4.5, "centre_eV": -2.67, "lower_mark_eV": null, "upper_mark_eV": -0.7}, "I 5p": {"electrons_per_atom": 5.3, "centre_eV": -1.66, "lower_mark_eV": -3.8, "upper_mark_eV": -0.5}}, "shares_within_0.3_eV_of_the_valence_band_top_percent": {"I 5p": 46, "Se 4p": 32, "Sb 5s": 10, "Sb 5p": 8, "S 3p": 2, "the rest": 2}, "shares_within_0.3_eV_of_the_conduction_band_bottom_percent": {"Sb 5p": 63, "I 5p": 14, "Se 4p": 7, "S 3p": 2, "Sb 5s": 2, "the rest": 13}, "shares_of_the_highest_filled_state_percent": {"I 5p": 44, "Se 4p": 39, "Sb 5s": 7, "Sb 5p": 6, "S 3p": 1, "the rest": 3}, "shares_of_the_lowest_empty_state_percent": {"Sb 5p": 68, "I 5p": 8, "Se 4p": 5, "Sb 5s": 2, "S 3p": 2, "the rest": 15}}, "structure": {"cell": {"a": 8.787, "b": 4.126, "c": 10.445, "beta": 90.4}, "sites": [["Sb", "1a", 0, 0, 0], ["Sb", "1a", 0.4986, 0, 0.7513], ["Sb", "1b", 0.2316, 0.5, 0.2619], ["Sb", "1b", 0.729, 0.5, 0.5019], ["Se", "1a", 0.2802, 0, 0.0848], ["Se", "1a", 0.7819, 0, 0.6773], ["Se", "1b", 0.9498, 0.5, 0.1767], ["S", "1b", 0.4647, 0.5, 0.586], ["I", "1a", 0.1043, 0, 0.4596], ["I", "1a", 0.5965, 0, 0.3049], ["I", "1b", 0.1334, 0.5, 0.803], ["I", "1b", 0.6232, 0.5, 0.9516]], "relaxed_in": "r²SCAN+rVV10", "starting_structure": "a calculated one from the Materials Project"}, "ground_state": {"method": "r²SCAN+rVV10", "program": "our DFT code", "energy_above_hull_meV_per_atom": 2, "magnetic_order": "none"}, "notes_on_the_results": {"notes": ["Part of Sb 5p lies far down, among the s bands, which pull its lower mark down to −10.4 eV, and can pull its centre too, which comes out at −3.66 eV, so neither is given as a value.", "Part of Se 4p lies far down, among the s bands, which pull its lower mark down to −5.9 eV, so that isn't given as a value.", "Part of S 3p lies far down, among the s bands, which pull its lower mark down to −6.1 eV, so that isn't given as a value."]}, "run_times": {"this_property": ["Our DFT code, r²SCAN+rVV10 single point with density of states (12 atoms, 54 k-points, 588-point k-mesh for the density of states): 2.6 min on 16 vCPUs (Intel Xeon)."]}}